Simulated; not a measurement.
{"formula": "KVO(PO4)", "space_group": "Pna2_1", "property": "refractive index and optical absorption", "method": {"name": "r²SCAN+U by independent particles, moved to HSE06's gap, without excitons, local fields, phonons or spin–orbit coupling", "program": "dft", "known_error": "We have no test on magnets, and in our tests on 54 other crystals with direct gaps over 1.2 eV, it missed the refractive index measured below the gap by 3% on average."}, "notes": ["The onsets share the error of HSE06's gap. In our tests on seven magnetic oxides of Ti or V, HSE06's gap was 0.9 to 2.2 eV wider than the measured one.", "The remaining notes are on the crystal's structure and ground state.", "r²SCAN+U can choose the wrong magnetic order, or give one to a crystal that really has none.", "A U can give moments to a compound with one d electron that really has none, as it does the metal SrVO₃, and VO₂, whose ions really pair."], "caution": "Some of these results are doubtful; see the notes after them.", "structure": {"cell": {"a": 12.765, "b": 6.371, "c": 10.496}, "sites": [["K", "4a", 0.1044, 0.2035, 0], ["K", "4a", 0.1243, 0.7787, 0.2551], ["V", "4a", 0.1258, 0.4945, 0.5655], ["V", "4a", 0.2473, 0.7712, 0.8128], ["P", "4a", 0.0027, 0.3333, 0.3039], ["P", "4a", 0.1807, 0.9976, 0.5499], ["O", "4a", 0.0094, 0.5262, 0.6843], ["O", "4a", 0.0179, 0.4788, 0.4188], ["O", "4a", 0.0929, 0.8103, 0.8203], ["O", "4a", 0.1008, 0.1957, 0.2831], ["O", "4a", 0.1112, 0.188, 0.5793], ["O", "4a", 0.1109, 0.8063, 0.5228], ["O", "4a", 0.2193, 0.5403, 0.6735], ["O", "4a", 0.2261, 0.4545, 0.4227], ["O", "4a", 0.2447, 0.4538, 0.1626], ["O", "4a", 0.2463, 0.5339, 0.9341]], "relaxed_in": "r²SCAN+U (U = 1 eV on V)", "starting_structure": "a measured one from the Crystallography Open Database"}, "values": {"refractive_index_at_long_wavelengths": 1.8, "electronic_permittivity": 3.24, "refractive_index_at_589_nm": 1.85, "refractive_index_at_589_nm_by_polarisation": {"along a": 1.82, "along b": 1.81, "along c": 1.91}, "birefringence_at_long_wavelengths": 0.081, "birefringence_at_589_nm": 0.098, "abbe_number": 19, "onset_of_direct_absorption_at_1_per_μm_eV": 3.07, "onset_above_band_gap_eV": 0.22, "onset_of_direct_absorption_at_10_per_μm_eV": 4.95, "direct_absorption_at_589_nm_per_μm": 0, "efficiency_of_an_ideal_solar_cell_0.5_μm_thick_by_direct_absorption_percent": 3.9}, "ground_state": {"method": "r²SCAN+U", "program": "dft", "energy_above_hull_meV_per_atom": 0, "magnetic_order": "ferromagnetic", "kind_of_order_is_decided_in_this_method": false}, "notes_on_the_results": {"notes": ["Every transition is moved up by 1.57 eV, which makes the least direct gap 2.86 eV, as in HSE06. That is also its band gap.", "The transition across r²SCAN+U's least direct gap, at Γ, is forbidden or nearly so: its Kane energy 2|p|²/m is under 0.01 eV. The first transition at that point whose mean Kane energy is 1 eV or more lies 2.47 eV higher.", "The polarisations' onsets lie close together: their spread, from where one reaches 1 per μm to where all do, is 0.07 eV.", "Up to 10 eV, the mean ε₂, smoothed by 0.1 eV, has peaks of 0.74 at 3.4 eV and 2.5 at 7.7 eV.", "Sunlight (AM1.5G) offers 2.7 mA/cm² above the band gap of 2.86 eV, of which a film 500 nm thick on a mirror, with no reflection at its front, absorbs 1.7. With only the radiative loss of a perfect absorber with that gap, a film's efficiency would be 3.9%. That is as uncertain as the absorption near the edge.", "The shift exceeds the gap that it corrects, so the strength of the absorption near the edge is uncertain. Where that absorption is strong, the index is uncertain too, even at long wavelengths. In a magnet one shift for all transitions is crude, and those within an ion's own shell, which colour many such crystals, are missing.", "The remaining notes are on the crystal's structure and ground state.", "The magnetic order is undecided, since the lowest states are too close to rank with confidence.", "The gap depends on the order: in r²SCAN+U and on the same k-points, another state, with opposed spins and no net moment, has a gap that is 0.09 eV wider."]}, "run_times": {"this_property": ["HSE06 single point with band energies (64 atoms, 8 k-points, bands at 5 k-points, spin-polarised): 5.8 min on 32 vCPUs (Intel Xeon).", "r²SCAN+U single point with independent-particle optics (64 atoms, 54 k-points, 457 bands, k·p interpolation between the k-points, spin-polarised): 3.8 min on 16 vCPUs (AMD EPYC).", "r²SCAN+U single point with independent-particle optics (64 atoms, 54 k-points, 1 k-point for the optics, 121 empty bands, spin-polarised): 4.4 min on 16 vCPUs (AMD EPYC).", "Together these used 5.3 vCPU-hours."]}}